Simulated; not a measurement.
{"formula": "LiNpBr6", "space_group": "R-3", "property": "Mössbauer parameters", "of": {"nucleus": "237Np"}, "method": {"name": "r²SCAN", "program": "dft", "known_error": "In our tests its isomer shifts missed 6 measured ones by 6 mm/s on average, of a range of 92."}, "notes": ["The parameters are for atoms at rest. They are calculated with harder PAW data than usual. Velocities are for the γ ray of 59.54 keV. They are calculated without the U, on the structure and in the magnetic order that r²SCAN+U gave. The coupling is eQVzz, for the ground level's tabulated quadrupole moment Q of +3886 mb (Stone, IAEA, INDC(NDS)-0833, 2021).", "The isomer shift is against NpAl₂, from the density at the nucleus by a straight line that is fitted to the measured shifts of 6 sites. So few sites, of which only one is in a metal, make the known error itself unsure. The one of Np(VI) was missed by 16 mm/s when it was left out of the fit. We haven't compared this nucleus's calculated couplings with measured ones.", "Spin–orbit coupling is left out, which can move the gradients at and beside Np. In our tests it moved some heavy elements' by next to nothing, and Bi's in Bi₂Se₃ by over half.", "The gradients are those of the magnetic state, whose order, uneven filling of the orbitals or slight distortion can give a site a gradient or an asymmetry that the structure's symmetry forbids.", "The remaining notes are on the crystal's structure and ground state.", "The ground state's moments on neptunium are the spins alone, without the orbital moments that spin–orbit coupling brings. The real moments on neptunium, and their order, may be quite different, or they may vanish.", "With spin–orbit coupling a gap in r²SCAN+U is usually too narrow, so it needn't be nearer the real one than the gap without.", "r²SCAN+U can choose the wrong magnetic order, or give one to a crystal that really has none."], "caution": "The crystal's structure or ground state is in some doubt; see the notes after the results.", "values": {"sites": {"Np": {"isomer_shift_mm_per_s": -17, "quadrupole_coupling_mm_per_s": null}}}, "structure": {"cell": {"a": 6.798, "c": 18.956}, "sites": [["Li", "3a", 0, 0, 0], ["Np", "3b", 0, 0, 0.5], ["Br", "18f", 0.0093, 0.3477, 0.25]], "relaxed_in": "r²SCAN+U (U = 1 eV on Np)", "starting_structure": "a calculated one from the Open Quantum Materials Database"}, "ground_state": {"method": "r²SCAN+U", "program": "dft", "energy_above_hull_meV_per_atom": 91, "magnetic_order": "antiferromagnetic"}, "notes_on_the_results": {"notes": ["At Np the calculation gives a quadrupole coupling eQVzz of +1.64 mm/s, from Vzz = +0.84 along c and η = 0.25, with Vzz in 10²¹ V/m².", "No quadrupole coupling is given as a value, since the f shell may be partly filled, and this calculation can't be relied on for which of its orbitals are filled.", "No hyperfine field is given, since at Np it usually comes mostly from the 5f electrons' orbital moment, which needs spin–orbit coupling.", "The remaining notes are on the crystal's structure and ground state.", "The electrons with a U may settle in several states, and this is the lowest that a search found in this cell."]}, "run_times": {"this_property": ["r²SCAN single point, 2 runs (16 atoms, spin-polarised): 30 s (18 k-points) and 3.7 min (90 k-points) on 16 vCPUs (Intel Xeon).", "r²SCAN single point with electric field gradients (16 atoms, 90 k-points, spin-polarised, 800 eV cutoff): 7.5 min on 16 vCPUs (Intel Xeon).", "Together these used 3.1 vCPU-hours."]}}